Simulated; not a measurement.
{"material": "amorphous SiO₂/largely crystalline HfO₂ with an oxide layer of 75% Ge and 25% Pm", "family": "dipole layers between amorphous silica and largely crystalline hafnia", "design": {"dopant": "Ge", "codopant": "Pm", "share": 25}, "added_cations_1e14_per_cm2": {"Ge": 5.44, "Pm": 1.81}, "method": "Learned potentials made this structure. NEP89 quenched the two films, and PET-MAD relaxed them, and then, with every mass set to 25 u, melted the middle of the stack at 5000 K, held it at 3200 K for 4.5 ps, cooled it to 1400 K in 9 ps and then to 100 K, and relaxed it. r²SCAN in our DFT code at 500 eV (PAW, Γ point, dipole correction) then relaxed it for up to 12 steps, towards 0.12 eV/Å. Atoms tagged 0 stayed where the potentials put them, and those tagged 2 moved as one body. The undoped stacks' and crystalline oxides' values were calculated beforehand in our DFT code, with the same PAW files. A threshold shift is the vacuum step of a blank, which is the same stack with a layer of HfO₂, less this stack's. The learned potential is poor for open 4f shells, so it melted La in place of Pm, and only the DFT relaxation tells the two apart. There Pm is trivalent, with its 4f electrons held in the core, so their levels are left out of the gap.", "check_against_measurements": "This method missed its check: for six elements, differences between mean shifts were 0.32 V off, where 0.25 was allowed and predicting no change gives 0.44. That supports a large change's direction, and not its size. The other quantities are unchecked. No measured shift was compared for Ge. No measured shift was compared for Pm.", "limits": "There is no silicon channel, gate metal or fixed charge, and the layer was put at the interface by hand. The potentials have no explicit long-range electrostatics. PET-MAD's energies favour large dipoles more than r²SCAN's do, so it probably exaggerates differences between layers. The slab's free faces can set its gap. The melt's height is fixed by an assumed volume for each oxide, which the added thickness mostly repeats.", "note": "This is one small glass. Its step scatters from glass to glass by 0.6 to 1.2 V, depending on the layer, so only the mean of many is a prediction. A state's shares are as our DFT code divides it among the atoms, and another division would give other shares.", "caution": "Some of these results are doubtful; see the notes after them.", "zero_of_the_shifts": "The blank only adds HfO₂ to HfO₂, which should shift nothing, yet its vacuum step lies 0.26 ± 0.05 V from that of the stack with no layer, for an unknown cause. So the zero of these shifts is unsure by about that much, and those from the blank were mostly more negative than the measured ones. This layer's mean shift is negative from the blank and positive from the stack with no layer, so the calculation doesn't show which way it moves a threshold.", "threshold_shift_of_all_cells_V": {"mean": -0.128, "standard_error": 0.075, "cells": 126, "mean_from_the_stack_with_no_layer": 0.147}, "r2SCAN": {"vacuum_step_hafnia_less_silica_eV": -1.181, "slab_gap_eV": 4.017, "highest_filled_state_shares": {"O": 0.96, "Si": 0.0, "Hf": 0.04, "Ge": 0.0, "Pm": 0.0}, "lowest_empty_state_shares": {"O": 0.61, "Si": 0.03, "Hf": 0.15, "Ge": 0.19, "Pm": 0.02}, "threshold_shift_V": -0.725, "largest_force_left_eV_per_angstrom": 0.086, "dopants": {"Ge": {"effective_coordination_number": 4.06, "oxygen_bond_angstrom": 1.757, "share_of_its_oxygens_on_Si": 0.36, "share_of_its_oxygens_on_Hf": 0.55}, "Pm": {"effective_coordination_number": 5.39, "oxygen_bond_angstrom": 2.355, "share_of_its_oxygens_on_Si": 0.5, "share_of_its_oxygens_on_Hf": 0.67}}, "Si_O_Si_bridges": 41, "oxygens_on_one_Si": 14, "O_O_bonds": 0}, "structure_from_the_learned_potentials": {"cell_angstrom": [10.5, 10.5, 29.0], "elements": "O O O O O Si O Si O O O O Si O Si O Si O Si O O O O Si O Si Si Si O Si O O O Si O Si Si O Si Si O O Si O O Si O Si O O O O O O O Si Si O O O O Si O O O O O O Si O O Si O Hf O O O O Hf Hf O O Hf O O Hf O O Hf O Hf O O O O O Hf O Hf O O O O O O O Hf O O O Hf Hf Hf O O Hf O Hf Hf O O O Hf Hf Hf O O O O O O Hf Hf Hf O O Hf O O O O O O Hf Ge O Ge O O O Pm Ge O O O O O O O Pm O Ge Ge Ge O O O", "tags": "00010111010101100110000000010110111000000010110111001100010111111011110112222121121122112121222212112222122121122112121222111122211211121111121211111111111111111111111", "positions_angstrom": [[1.98, 3.914, 7.847], [7.871, 2.614, 7.964], [5.545, 5.747, 6.469], [5.44, 8.502, 10.486], [4.013, 0.08, 5.888], [1.417, 1.782, 11.851], [8.431, 3.365, 10.682], [9.041, 3.146, 12.212], [9.98, 6.447, 5.087], [0.414, 6.322, 14.537], [4.756, 4.007, 8.236], [3.099, 6.955, 14.507], [0.583, 4.335, 8.576], [7.36, 9.722, 9.248], [4.228, 9.277, 11.28], [0.914, 9.46, 8.826], [7.845, 2.907, 6.35], [10.495, 2.499, 12.024], [2.111, 10.378, 9.425], [8.814, 4.104, 5.828], [8.344, 1.584, 5.514], [6.611, 7.559, 8.146], [1.002, 4.284, 5.433], [5.262, 9.753, 6.505], [1.362, 9.98, 6.312], [8.335, 0.04, 6.036], [10.143, 5.045, 5.927], [1.043, 9.824, 13.761], [5.351, 8.254, 5.881], [5.441, 1.577, 11.601], [1.63, 0.672, 13.06], [2.798, 0.661, 8.14], [8.305, 2.151, 13.215], [7.98, 0.026, 10.488], [8.414, 0.146, 16.769], [9.176, 7.733, 5.725], [5.084, 4.227, 6.667], [10.095, 8.07, 7.022], [2.203, 3.553, 6.258], [0.196, 9.522, 7.377], [6.27, 3.27, 6.099], [4.989, 9.603, 8.092], [4.37, 7.981, 14.249], [9.394, 0.018, 7.292], [9.037, 1.032, 9.84], [4.942, 4.171, 9.85], [2.123, 1.965, 5.954], [2.186, 4.599, 11.122], [8.748, 9.502, 11.443], [3.556, 4.869, 10.355], [6.756, 10.362, 6.376], [8.835, 9.25, 5.107], [1.973, 5.725, 12.254], [4.183, 8.474, 12.698], [10.26, 2.956, 8.749], [2.582, 0.539, 6.541], [6.294, 7.138, 6.598], [2.971, 9.27, 10.267], [7.734, 7.048, 5.917], [2.364, 3.109, 11.805], [6.369, 4.35, 14.094], [5.841, 2.889, 14.464], [5.064, 2.655, 10.469], [5.782, 7.266, 14.451], [1.572, 0.996, 10.457], [10.331, 5.324, 7.529], [8.634, 7.219, 12.904], [0.942, 4.829, 10.077], [8.824, 2.526, 9.299], [4.397, 0.342, 11.589], [3.7, 4.014, 5.85], [6.075, 8.81, 9.011], [8.621, 7.653, 19.78], [1.763, 7.425, 22.386], [5.26, 0.742, 23.913], [0.012, 1.055, 22.087], [5.259, 3.549, 23.851], [0.1, 7.847, 17.58], [8.764, 2.175, 22.381], [3.443, 4.048, 19.814], [5.021, 5.555, 16.472], [1.76, 0.742, 23.908], [1.465, 6.699, 18.595], [5.231, 9.947, 18.938], [5.264, 8.802, 23.859], [5.264, 7.426, 22.39], [2.848, 8.291, 17.787], [2.863, 5.413, 18.052], [3.514, 10.09, 23.485], [1.959, 7.697, 20.205], [0.014, 10.092, 23.483], [6.776, 1.875, 15.378], [3.512, 1.056, 22.093], [8.763, 5.99, 23.911], [5.258, 5.988, 23.913], [7.017, 8.834, 21.908], [1.763, 1.248, 18.539], [0.012, 6.308, 22.091], [8.453, 0.901, 14.793], [5.217, 2.484, 20.243], [1.761, 5.988, 23.906], [3.512, 6.309, 22.091], [1.759, 3.549, 23.846], [7.012, 6.31, 22.098], [9.914, 9.909, 13.888], [3.506, 3.578, 21.896], [0.01, 4.838, 23.475], [0.054, 2.822, 17.942], [0.012, 8.829, 21.905], [5.149, 5.005, 19.711], [0.036, 3.918, 19.886], [3.508, 4.839, 23.477], [5.261, 2.174, 22.384], [7.149, 2.557, 18.225], [5.21, 7.718, 20.28], [7.014, 10.092, 23.489], [1.66, 5.078, 20.151], [1.761, 2.174, 22.377], [8.847, 1.482, 18.445], [1.766, 8.8, 23.854], [8.761, 3.55, 23.849], [0.007, 3.58, 21.892], [9.207, 9.122, 17.905], [3.513, 4.288, 16.527], [6.736, 8.857, 19.67], [9.034, 2.337, 20.211], [7.01, 3.583, 21.898], [7.013, 1.06, 22.099], [8.764, 8.801, 23.863], [10.255, 5.504, 18.494], [1.665, 2.533, 20.137], [7.011, 4.84, 23.482], [6.684, 3.825, 19.802], [3.551, 8.91, 19.774], [8.585, 4.836, 20.234], [8.767, 0.743, 23.91], [6.603, 6.666, 16.4], [1.721, 3.862, 15.76], [3.446, 2.867, 18.075], [7.217, 8.215, 17.688], [7.332, 5.504, 18.02], [3.521, 8.832, 21.903], [7.434, 9.81, 14.011], [8.764, 7.428, 22.391], [0.177, 3.193, 16.098], [8.158, 10.287, 19.351], [1.664, 6.873, 13.482], [9.014, 4.684, 12.87], [9.39, 4.24, 15.631], [1.338, 8.487, 12.862], [6.694, 5.888, 12.462], [8.586, 8.921, 13.076], [10.263, 1.646, 15.482], [0.063, 0.173, 18.347], [8.217, 6.488, 15.349], [1.515, 9.49, 15.279], [6.094, 5.103, 10.452], [4.573, 2.88, 15.522], [5.376, 2.173, 13.084], [5.336, 1.296, 17.382], [6.847, 0.877, 11.244], [9.356, 5.552, 14.437], [2.832, 9.383, 16.406], [8.65, 6.073, 18.986], [4.27, 9.152, 15.407], [2.99, 0.497, 17.048], [2.567, 0.07, 19.778]]}, "structure_after_r2SCAN": {"cell_angstrom": [10.5, 10.5, 29.0], "elements": "O O O O O Si O Si O O O O Si O Si O Si O Si O O O O Si O Si Si Si O Si O O O Si O Si Si O Si Si O O Si O O Si O Si O O O O O O O Si Si O O O O Si O O O O O O Si O O Si O Hf O O O O Hf Hf O O Hf O O Hf O O Hf O Hf O O O O O Hf O Hf O O O O O O O Hf O O O Hf Hf Hf O O Hf O Hf Hf O O O Hf Hf Hf O O O O O O Hf Hf Hf O O Hf O O O O O O Hf Ge O Ge O O O Pm Ge O O O O O O O Pm O Ge Ge Ge O O O", "tags": "00010111010101100110000000010110111000000010110111001100010111111011110112222121121122112121222212112222122121122112121222111122211211121111121211111111111111111111111", "positions_angstrom": [[1.98, 3.914, 7.847], [7.871, 2.614, 7.964], [5.545, 5.747, 6.469], [5.435, 8.543, 10.478], [4.013, 0.08, 5.888], [1.395, 1.914, 11.733], [8.401, 3.469, 10.576], [9.031, 3.328, 12.097], [9.98, 6.447, 5.087], [0.425, 6.59, 14.452], [4.756, 4.007, 8.236], [3.159, 7.002, 14.329], [0.583, 4.335, 8.576], [7.355, 9.754, 9.212], [4.199, 9.39, 11.157], [0.914, 9.46, 8.826], [7.845, 2.907, 6.35], [10.493, 2.669, 11.939], [2.079, 10.411, 9.405], [8.814, 4.104, 5.828], [8.344, 1.584, 5.514], [6.611, 7.559, 8.146], [1.002, 4.284, 5.433], [5.262, 9.753, 6.505], [1.362, 9.98, 6.312], [8.335, 0.04, 6.036], [10.143, 5.045, 5.927], [1.091, 9.95, 13.569], [5.351, 8.254, 5.881], [5.434, 1.648, 11.533], [1.655, 0.818, 12.923], [2.798, 0.661, 8.14], [8.241, 2.327, 13.047], [7.951, 0.052, 10.466], [8.475, 0.552, 16.587], [9.176, 7.733, 5.725], [5.084, 4.227, 6.667], [10.095, 8.07, 7.022], [2.203, 3.553, 6.258], [0.196, 9.522, 7.377], [6.27, 3.27, 6.099], [4.989, 9.603, 8.092], [4.41, 8.066, 14.041], [9.394, 0.018, 7.292], [9.025, 1.067, 9.866], [4.98, 4.316, 9.814], [2.123, 1.965, 5.954], [2.212, 4.695, 11.058], [8.667, 9.475, 11.41], [3.591, 5.008, 10.326], [6.756, 10.362, 6.376], [8.835, 9.25, 5.107], [1.948, 5.776, 12.216], [4.038, 8.754, 12.63], [10.26, 2.956, 8.749], [2.582, 0.539, 6.541], [6.294, 7.138, 6.598], [2.921, 9.27, 10.202], [7.734, 7.048, 5.917], [2.396, 3.19, 11.683], [6.256, 4.402, 13.624], [5.78, 3.017, 14.263], [5.199, 2.864, 10.527], [5.852, 7.385, 13.993], [1.506, 1.066, 10.371], [10.331, 5.324, 7.529], [8.769, 7.301, 12.876], [0.951, 4.895, 10.04], [8.818, 2.547, 9.281], [4.35, 0.483, 11.253], [3.7, 4.014, 5.85], [6.082, 8.818, 8.998], [8.659, 8.213, 19.479], [1.707, 8.003, 21.996], [5.204, 1.32, 23.524], [-0.044, 1.634, 21.698], [5.203, 4.128, 23.462], [0.142, 8.386, 17.27], [8.707, 2.753, 21.991], [3.392, 4.581, 19.41], [5.067, 5.973, 16.161], [1.704, 1.321, 23.519], [1.468, 7.192, 18.239], [5.194, 10.5, 18.562], [5.208, 9.381, 23.47], [5.208, 8.004, 22.001], [2.912, 8.705, 17.528], [2.788, 5.855, 17.606], [3.457, 10.669, 23.096], [1.897, 8.249, 19.841], [-0.042, 10.671, 23.094], [6.741, 2.104, 15.251], [3.456, 1.635, 21.704], [8.707, 6.568, 23.521], [5.202, 6.567, 23.524], [6.96, 9.412, 21.519], [1.767, 1.78, 18.131], [-0.044, 6.887, 21.702], [8.417, 1.126, 14.634], [5.168, 3.042, 19.759], [1.705, 6.567, 23.517], [3.456, 6.888, 21.701], [1.703, 4.128, 23.457], [6.956, 6.888, 21.709], [9.97, 10.056, 13.78], [3.45, 4.157, 21.507], [-0.046, 5.417, 23.086], [0.03, 3.294, 17.571], [-0.044, 9.408, 21.516], [5.069, 5.574, 19.392], [-0.0, 4.448, 19.493], [3.452, 5.417, 23.088], [5.205, 2.753, 21.995], [7.148, 3.148, 17.9], [5.167, 8.284, 19.908], [6.958, 10.67, 23.1], [1.621, 5.629, 19.767], [1.705, 2.752, 21.988], [8.792, 2.009, 18.128], [1.71, 9.379, 23.465], [8.705, 4.129, 23.46], [-0.049, 4.158, 21.503], [9.303, 9.637, 17.783], [3.473, 4.799, 16.056], [6.691, 9.435, 19.299], [8.997, 2.919, 19.854], [6.954, 4.162, 21.509], [6.956, 1.638, 21.71], [8.708, 9.38, 23.473], [10.205, 6.033, 18.103], [1.621, 3.067, 19.747], [6.954, 5.418, 23.093], [6.669, 4.465, 19.423], [3.511, 9.449, 19.428], [8.58, 5.417, 19.924], [8.711, 1.322, 23.521], [6.566, 7.206, 16.151], [1.703, 4.158, 15.336], [3.359, 3.376, 17.685], [7.234, 8.732, 17.423], [7.233, 6.07, 17.821], [3.465, 9.411, 21.514], [7.49, 9.883, 14.034], [8.708, 8.007, 22.002], [0.141, 3.551, 15.712], [8.105, 10.875, 19.12], [1.669, 7.025, 13.348], [8.984, 4.882, 12.679], [9.311, 4.558, 15.316], [1.305, 8.601, 12.661], [6.794, 5.98, 12.234], [8.642, 9.023, 13.084], [10.244, 1.964, 15.171], [0.07, 0.702, 18.153], [8.214, 6.828, 15.278], [1.727, 9.613, 15.007], [6.123, 5.328, 10.264], [4.567, 3.252, 15.344], [5.254, 2.034, 13.077], [5.228, 1.974, 17.352], [6.828, 0.896, 11.233], [9.303, 5.956, 14.201], [3.03, 9.753, 16.132], [8.642, 6.636, 18.665], [4.472, 9.133, 15.299], [3.068, 0.903, 16.662], [2.631, 0.668, 19.374]]}, "notes_on_the_results": {"known_limit": "Where our DFT code holds a lanthanide's 4f shell in the core, it uses pslibrary's PAW files with an added f projector. That projector was set by agreement with VASP, so a repeat in VASP isn't wholly independent. "}, "run_times": ["melt and quench of 2 cells with the learned potential PET-MAD, 64 runs (167 atoms): 2,065 to 4,726 s each on 4 vCPUs (AMD EPYC, Intel Xeon).", "r²SCAN relaxation in our DFT code, 127 runs (167 atoms): 105 to 1,175 s each on 16 vCPUs (AMD EPYC, Intel Xeon).", "HSE06 single point in our DFT code, 4 runs (167 atoms): 451 to 855 s each on 16 vCPUs (AMD EPYC)."]}